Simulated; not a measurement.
{"formula": "Na3SrEu2Sb3", "space_group": "Amm2", "property": "Mössbauer parameters", "of": {"nucleus": "121Sb"}, "method": {"name": "r²SCAN+rVV10", "program": "dft", "known_error": "In our tests its isomer shifts missed 16 measured ones by 0.5 mm/s on average, and its quadrupole couplings missed 83 measured ones of various elements, three of them Sb's, by 10% in the median."}, "notes": ["The parameters are for atoms at rest. Velocities are for the γ ray of 37.13 keV. The coupling is eQVzz, for the ground level's tabulated quadrupole moment Q of −543 mb (Stone, IAEA, INDC(NDS)-0833, 2021). A site's number counts its element's sites in the structure's order.", "The hyperfine field rests on the calculated magnetic order, leaves out its orbital and dipolar parts, and isn't given as a value. At Sb in Pd₂MnSb it was 15% too large (Phys. Rev. C 13, OSTI 7362589).", "The isomer shift is against InSb, from the density at the nucleus by a straight line that is fitted to the measured shifts of 16 sites. In our tests that line put InSb itself at +0.47 mm/s, and not at zero. How well it ranks similar crystals hasn't been tested.", "Spin–orbit coupling is left out, which can move the gradients at and beside Eu and Sb. In our tests it moved some heavy elements' by next to nothing, and Bi's in Bi₂Se₃ by over half.", "The gradients are those of the magnetic state, whose order, uneven filling of the orbitals or slight distortion can give a site a gradient or an asymmetry that the structure's symmetry forbids.", "The remaining notes are on the crystal's structure and ground state.", "r²SCAN can make the volume of a compound of divalent Eu 5% too small."], "caution": "The crystal's structure or ground state is in some doubt; see the notes after the results.", "values": {"sites": {"Sb1": {"isomer_shift_mm_per_s": 1.39, "quadrupole_coupling_mm_per_s": 3.69, "Vzz_1e21_V_per_m2": -8.41, "asymmetry": 0.22, "Vzz_axis": "along a", "contact_hyperfine_field_T": null}, "Sb2": {"isomer_shift_mm_per_s": 1.51, "quadrupole_coupling_mm_per_s": -0.45, "Vzz_1e21_V_per_m2": 1.04, "asymmetry": 0.4, "Vzz_axis": "towards a neighbouring Na", "contact_hyperfine_field_T": null}}, "mean_isomer_shift_mm_per_s": 1.47}, "structure": {"cell": {"a": 4.808, "b": 14.127, "c": 8.09}, "sites": [["Na", "2a", 0, 0, 0], ["Na", "4d", 0, 0.1207, 0.3628], ["Sr", "2b", 0.5, 0, 0.6631], ["Eu", "4e", 0.5, 0.2088, 0.0351], ["Sb", "2b", 0.5, 0, 0.2379], ["Sb", "4d", 0, 0.1687, 0.744]], "relaxed_in": "r²SCAN+rVV10", "starting_structure": "a calculated one from the Open Quantum Materials Database"}, "ground_state": {"method": "r²SCAN+rVV10", "program": "dft", "energy_above_hull_meV_per_atom": 1, "magnetic_order": "ferromagnetic", "kind_of_order_is_decided_in_this_method": false}, "notes_on_the_results": {"notes": ["At Sb1 the calculation gives a contact hyperfine field of −6.1 T, counted as positive along the crystal's net spin moment.", "At Sb2 the calculation gives a contact hyperfine field of −12.6 T, counted as positive along the crystal's net spin moment.", "By Löwdin's projections, Sb1's valence shell holds 1.59 s and 4.40 p electrons, of which the p orbital along the axis of Vzz holds 1.55 electrons, and the two across it 1.43 each on average; Sb2's valence shell holds 1.52 s and 4.19 p electrons, of which the p orbital along the axis of Vzz holds 1.41 electrons, and the two across it 1.39 each on average. These counts move charge from anions to cations, so they compare only between sites with like neighbours, and to about 0.03 electron. In our tests an imbalance of under 0.2 electron followed the gradient poorly. In a few test crystals an s electron was worth about −19 mm/s of shift, and a p electron +1.", "The remaining notes are on the crystal's structure and ground state.", "The magnetic order is undecided, since the lowest states are too close to rank with confidence.", "r²SCAN puts europium's filled 4f states too high, which often closes a gap, and then makes its magnetic order unreliable. In that functional the crystal's electrons nearly fill whole bands, so the real one may well be a semiconductor.", "Spin–orbit coupling takes the ground state's density of states at the Fermi level from 0.01 to 0.08 per eV per atom.", "r²SCAN+rVV10 can choose the wrong magnetic order in a metal."]}, "run_times": {"this_property": ["r²SCAN+rVV10 single point with electric field gradients, 2 runs (9 atoms, spin-polarised): 65 s (704 k-points) and 3.8 min (1,440 k-points) on 16 vCPUs.", "r²SCAN+rVV10 single point (9 atoms, 324 k-points, spin-polarised): 2.3 min on 16 vCPUs (Intel Xeon).", "Together these used 1.9 vCPU-hours."]}}